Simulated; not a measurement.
{"formula": "MgP2O6", "space_group": "C2/c", "property": "relaxed structure and formation energy", "method": {"name": "r²SCAN", "program": "dft", "known_error": "On oxides and halides in our tests, it missed measured formation enthalpies by 0.07 eV per atom and volumes by 1% on average. Its competing phases and elements may have used any of our builds. Put on one zero, their energies agreed within 0.13 meV per atom in nine of ten, but about one magnetic run in fifty ended in another state."}, "notes": ["A learned potential took the relaxation's first steps, and DFT finished it. No distortion of lower symmetry was looked for, except any that an order of spins or orbitals brings, so the crystal may be unstable against one.", "The hull is built from a list of measured and predicted phases of these elements, in the same method. Most of those were relaxed by a learned potential and then loosely by DFT, which in a few left the potential's cell as it was.", "A label such as Mg1 counts that element's sites, in the structure's order.", "The formation energy is relative to hcp Mg, black P (measured enthalpies usually start from red P or else from white P, which lies higher) and O₂ molecules.", "The relaxed crystal is itself among the listed phases, one from the Materials Project.", "The gap in r²SCAN is typically 20 to 30% too narrow, by our tests."], "values": {"formation_energy_eV_per_atom": -2.593, "energy_above_hull_meV_per_atom": 0, "cohesive_energy_eV_per_atom": 5.43, "band_gap_eV": 6.55, "gap_is_direct": false, "least_direct_gap_eV": 6.69, "density_g_per_cm3": 2.86, "volume_Å3_per_atom": 11.76, "magnetic_order": "none", "dimensions_of_bonding": 3, "is_polar": false, "nearest_neighbours_Å": {"P–O": 1.47, "Mg–O": 1.99}, "neighbours": {"Mg1": "6 O (2 at 2.01 and 4 at 2.09 Å) [MgO₆ octahedron, angles 82 to 98°]", "Mg2": "6 O (2 at 1.99, 2 at 2.12 and 2 at 2.16 Å) [MgO₆ octahedron, angles 79 to 95°]", "P1 and P2": "4 O at 1.47 to 1.60 Å", "O1 and O6": "1 P at 1.47 Å and 1 Mg at 1.99 to 2.01 Å", "O2 and O5": "1 P at 1.50 to 1.51 Å and 2 Mg at 2.09 to 2.16 Å", "O3 and O4": "2 P at 1.59 to 1.60 Å (133 to 139° apart)"}, "shortest_distances_of_other_pairs_Å": {"Mg–Mg": 3.22}, "lowest_mixture_of_other_formulas": [{"formula": "MgP4O11", "space_group": "P2_1/c", "share_of_atoms": 0.593, "formation_energy_eV_per_atom": -2.403, "structure_is_from": "the Materials Project"}, {"formula": "Mg2P2O7", "space_group": "P2_1/c", "share_of_atoms": 0.407, "formation_energy_eV_per_atom": -2.772, "structure_is_from": "the Materials Project"}], "energy_above_that_mixture_meV_per_atom": -39}, "measured": ["Measured on Mg(PO3)2 (amorphous): density 2.43 g/cm³ (melt-quenched glass)."], "structure": {"cell": {"a": 11.749, "b": 8.261, "c": 9.982, "beta": 119.04}, "sites": [["Mg", "4c", 0.25, 0.25, 0], ["Mg", "4e", 0, 0.5526, 0.25], ["P", "8f", 0.0088, 0.2383, 0.4768], ["P", "8f", 0.1972, 0.0096, 0.6967], ["O", "8f", 0.0289, 0.3809, 0.4033], ["O", "8f", 0.0493, 0.2588, 0.9185], ["O", "8f", 0.0759, 0.1072, 0.1517], ["O", "8f", 0.1444, 0.146, 0.5665], ["O", "8f", 0.2016, 0.4191, 0.8246], ["O", "8f", 0.2333, 0.0795, 0.8474]], "relaxed_in": "r²SCAN", "before_relaxation": {"source": "a calculated one from the Materials Project", "space_group": "C2/c", "cell": {"a": 11.734, "b": 8.245, "c": 9.945, "beta": 119.11}, "sites": [["Mg", "4c", 0.25, 0.25, 0], ["Mg", "4e", 0, 0.5538, 0.25], ["P", "8f", 0.0085, 0.2379, 0.476], ["P", "8f", 0.1976, 0.0095, 0.6968], ["O", "8f", 0.0289, 0.3807, 0.4032], ["O", "8f", 0.049, 0.2578, 0.9186], ["O", "8f", 0.0772, 0.1079, 0.1533], ["O", "8f", 0.1434, 0.1442, 0.5651], ["O", "8f", 0.2012, 0.4191, 0.8242], ["O", "8f", 0.2341, 0.0806, 0.8474]]}}, "notes_on_the_results": {"notes": ["Its formula gives only the ratio of its atoms. Judged by their distances, some form P4O12 groups.", "Through its 6 O, each Mg shares edges with 2 Mg, and corners with 6 P. Through its 4 O, each P shares corners with 3 Mg and 2 P (P–O–P 133 to 139°).", "Another structure of this formula, in space group C2/c too, lies 2 meV per atom below the crystal, which counts as a tie, and its volume is about 4% smaller.", "No moments survive from a start with parallel spins.", "The band gap is indirect, from a point near k = (0, 0.73, 0) to Γ. The least direct gap lies at Γ. Here k is in the reciprocal axes of the conventional cell."]}, "run_times": {"relaxation_and_ground_state": ["The learned potential PET-MAD, first guess at the structure, which DFT may not use (36 atoms): 18 s on 4 vCPUs (AMD EPYC).", "r²SCAN single point, 2 runs (36 atoms): 11 s (30 k-points, spin-polarised) and 13 s (100 k-points) on 16 vCPUs (AMD EPYC).", "r²SCAN relaxation (36 atoms, 30 k-points, 6 steps): 9 s on 16 vCPUs (AMD EPYC).", "r²SCAN single point with band energies, 2 runs (36 atoms, 30 k-points): 11 s (bands at 21 k-points) and 17 s (bands at 73 k-points) on 16 vCPUs (AMD EPYC).", "Together these used 17 vCPU-minutes."]}}